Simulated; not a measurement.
{"formula": "Ba5RhPd", "space_group": "C2/c", "property": "plasma frequency and Fermi velocity", "method": {"name": "r²SCAN", "program": "The DFT code and BoltzTraP2 26.3.1", "known_error": "In our tests on 28 metals, its plasma frequencies missed the measured ones by 13% in the median and were mostly too high, most of all in the magnets Fe and FeSn, at 1.7 and 2.6 times the measured."}, "notes": ["BoltzTraP2 interpolated the bands from 256 irreducible k-points. The sums over the Fermi surface are at 300 K, without spin–orbit coupling. The plasma frequency is Drude's, unscreened. All electrons are taken to have one mean free path λ, which isn't calculated. Correlations that make electrons heavier are left out."], "structure": {"cell": {"a": 11.839, "b": 10.212, "c": 11.635, "beta": 109.81}, "sites": [["Ba", "4e", 0, 0.7395, 0.25], ["Ba", "8f", 0.1138, 0.3058, 0.1544], ["Ba", "8f", 0.1874, 0.0316, 0.5032], ["Rh", "4c", 0.25, 0.25, 0], ["Pd", "4e", 0, 0.0518, 0.25]], "relaxed_in": "r²SCAN", "starting_structure": "a calculated one from the Alexandria database"}, "values": {"plasma_frequency_eV": 1.62, "rms_fermi_velocity_1e5_m_per_s": 2.64, "resistivity_times_mean_free_path_1e-16_ohm_m2": 52.2, "lowest_plasma_frequency_eV": 1.47, "highest_plasma_frequency_eV": 1.73, "resistivity_times_mean_free_path_along_best_axis_1e-16_ohm_m2": 46.2, "resistivity_times_mean_free_path_along_worst_axis_1e-16_ohm_m2": 66.3}, "ground_state": {"method": "r²SCAN", "program": "dft", "energy_above_hull_meV_per_atom": 92, "magnetic_order": "none"}, "notes_on_the_results": {"notes": ["The plasma frequency is 1.73 eV at 9° from a, 1.64 along b and 1.47 at 9° from the normal to the ab plane, with a root mean square of 1.62. On their own k-mesh, these sums have 0.68 states per eV and atom at the Fermi level.", "The resistivity times λ is 46.2 × 10⁻¹⁶ Ω m² at 2° from the normal to the bc plane, 48.1 along b and 66.3 at 2° from c, with a harmonic mean of 52.2."]}, "run_times": {"this_property": ["r²SCAN single point with band energies, 5 runs (14 atoms, 64 k-points): from 29 s (bands at 256 k-points) to 2.0 min (bands at 320 k-points) on 16 vCPUs, summing to 5.0 min.", "BoltzTraP2, band interpolation and Boltzmann transport, 3 runs (14 atoms, 9 bands): from 3 s (42 irreducible k-points) to 4 s (256 irreducible k-points) on 4 vCPUs (AMD EPYC), summing to 10 s.", "Together these used 80 vCPU-minutes."]}}